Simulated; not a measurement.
{"formula": "Ba2AlRuO6", "space_group": "R-3m", "property": "band gap and magnetic moments under pressure", "method": {"name": "r²SCAN, from cells of slightly less and more volume with the shape and atoms relaxed, at 0 K", "program": "dft", "known_error": "In our tests of r²SCAN on nine mostly stiff crystals without moments, the gap's dE/d ln V was on average 1.0 eV from the measured one and its dE/dP 7 meV per GPa, though a soft crystal's error per GPa can be many times that, and those tests say nothing of a magnet's slopes."}, "notes": ["The remaining notes are on the crystal's structure and ground state.", "r²SCAN can choose the wrong magnetic order, or give one to a crystal that really has none."], "caution": "The crystal's structure or ground state is in some doubt; see the notes after the results.", "values": {"gap_slope_with_pressure_meV_per_GPa": -8.1, "gap_slope_with_log_volume_eV": 1.11, "least_direct_gap_slope_with_log_volume_eV": 1.11, "log_moment_slope_with_log_volume": 0.19, "hydrostatic_bulk_modulus_GPa": 137}, "structure": {"cell": {"a": 5.692, "c": 27.899}, "sites": [["Ba", "6c", 0, 0, 0.1286], ["Ba", "6c", 0, 0, 0.2857], ["Al", "3a", 0, 0, 0], ["Al", "3b", 0, 0, 0.5], ["Ru", "6c", 0, 0, 0.4084], ["O", "18h", 0.1487, 0.8513, 0.4563], ["O", "18h", 0.1635, 0.8365, 0.039]], "relaxed_in": "r²SCAN", "starting_structure": "a calculated one from the Alexandria database"}, "ground_state": {"method": "r²SCAN", "program": "dft", "energy_above_hull_meV_per_atom": 0, "band_gap_eV": 1.31, "magnetic_order": "antiferromagnetic"}, "notes_on_the_results": {"notes": ["With 2% less and more volume (steps of 0.02 in ln V), and the shape and atoms relaxed, in the same magnetic order, the pressure changes by +2.86 and −2.61 GPa, which is a bulk modulus of 137 GPa. Each 1% of volume changes a by 0.35% and c by 0.30%.", "The r²SCAN gap changes by −23 meV when squeezed and by +21 meV when stretched, so dE/d ln V is 1.11 eV and dE/dP is −8.1 meV per GPa.", "The gap stays direct, so the least direct gap has nearly the same slope.", "The integral of the spin density's size, which is 0.30 μB per atom, changes by −0.39% when squeezed and by +0.38% when stretched, so d ln m/d ln V is 0.19.", "The remaining notes are on the crystal's structure and ground state.", "Without a U, the gap in r²SCAN of a compound with moments on an open d shell can be several times too narrow.", "The ground state leaves out spin–orbit coupling, which is strong on Ru, and can change or remove the moments, and with them the order and any gap."]}, "run_times": {"this_property": ["r²SCAN relaxation in a fixed cell, 5 runs (20 atoms, 196 k-points, spin-polarised): from 26 s (3 steps) to 45 s (5 steps) on 16 vCPUs (AMD EPYC), summing to 2.8 min.", "r²SCAN single point with band energies, 3 runs (20 atoms, 196 k-points, spin-polarised): from 20 s (bands at 27 k-points) to 25 s (bands at 21 k-points) on 16 vCPUs (AMD EPYC), summing to 68 s.", "Together these used 62 vCPU-minutes."]}}